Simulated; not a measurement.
{"formula": "NiNb2O6", "space_group": "Pbcn", "property": "relaxed structure and ground state", "method": {"name": "PBE+D3", "program": "dft", "in_general": "The crystal is relaxed with density functional theory in a plane-wave PAW code, using PBE+D3, with spin. That is PBE, a GGA functional, with the D3(BJ) correction for dispersion forces. DFT starts from a learned potential's guess (PET-MAD or PET-OMat) where that lies near the starting structure, and from the starting structure too where the guess goes far. A few collinear magnetic orders are tried wherever a moment survives, and the relaxation keeps the starting symmetry unless such an order lowers it. All this is at 0 K, for perfectly ordered crystals, without zero-point energy, spin–orbit coupling or a Hubbard U."}, "caution": "Some of these results are doubtful; see the notes after them.", "values": {"volume_Å3_per_atom": 11.14, "density_g_per_cm3": 5.64, "formation_energy_eV_per_atom": -2.231, "band_gap_eV": 1.36, "least_direct_gap_eV": 1.36, "magnetic_order": "antiferromagnetic", "net_spin_moment_μB_per_formula_unit": 0.0, "largest_atomic_spin_moment_μB": 1.52}, "structure": {"cell": {"a": 14.013, "b": 5.698, "c": 5.023}, "sites": [["Ni", "4c", 0, 0.1515, 0.25], ["Nb", "8d", 0.1583, 0.3181, 0.7427], ["O", "8d", 0.0778, 0.1152, 0.9128], ["O", "8d", 0.0931, 0.3913, 0.4172], ["O", "8d", 0.2443, 0.3776, 0.0726]], "relaxed_in": "PBE+D3", "starting_structure": "a measured one from the Crystallography Open Database", "before_relaxation": {"space_group": "Pbcn", "cell": {"a": 14.032, "b": 5.687, "c": 5.033}, "sites": [["Ni", "4c", 0, 0.1554, 0.25], ["Nb", "8d", 0.1591, 0.319, 0.745], ["O", "8d", 0.079, 0.117, 0.912], ["O", "8d", 0.094, 0.391, 0.425], ["O", "8d", 0.243, 0.378, 0.078]]}}, "measured": ["Measured at an unlisted temperature: a = 14.032 Å, b = 5.687 Å and c = 5.033 Å (Wichmann and Müller-Buschbaum, Zeitschrift für anorganische und allgemeine Chemie, 1983; COD 2002316). The relaxed volume is 0.1% smaller. In the measured cell, the relaxed fractional coordinates put every atom within 0.05 Å of its measured place."], "notes_on_the_results": {"notes": ["Relaxed NiNb₂O₆: space group Pbcn, 36 atoms in the primitive cell, 11.14 Å³ per atom, 5.64 g/cm³", "Neighbours: Ni has 6 O (2 at 2.02, 2 at 2.04 and 2 at 2.07 Å) [NiO₆ octahedron, angles 83 to 97°]. Nb has 6 O at 1.83 to 2.28 Å [NbO₆ octahedron, uneven bonds, angles 77 to 106°]. O1 has 1 Nb at 1.83 Å and 2 Ni at 2.02 and 2.04 Å. O2 has 2 Nb at 1.92 and 2.08 Å and 1 Ni at 2.07 Å. O3 has 3 Nb (1 at 1.96, 1 at 2.08 and 1 at 2.28 Å). The shortest Ni–Ni distance is 3.05 Å, Nb–Nb 3.26 Å and Ni–Nb 3.46 Å.", "Formation energy: −2.231 eV per atom, from ferromagnetic fcc Ni (space group Fm-3m), bcc Nb (space group Im-3m) and O₂ molecules.", "Magnetism: antiferromagnetic, with no net moment. Spins are parallel out to 3.05 Å, and opposed in all of the Ni–Ni pairs at 4.70 Å and in none at 5.02 Å. The spins form (110) layers 1.6 to 3.7 Å apart, two up and two down. The moments within atomic spheres, whose radii are about 0.4 of each atom's shortest bond and so grow with it, are Ni ±1.52, O1 ±0.09, O2 ±0.03 μB.", "This is the lowest state found from 12 collinear starts. On the structure relaxed from parallel spins, rougher runs with fewer k-points give the states these energies in meV per Ni, by the share of Ni–Ni pairs that are opposed: this order (none at 3.05 Å, all at 4.70 Å, none at 5.02 Å and half at 7.53 Å), −1.0; none at 3.05 Å, none at 4.70 Å, none at 5.02 Å and all at 7.53 Å, −0.2; none at 3.05 Å, none at 4.70 Å, none at 5.02 Å and half at 7.53 Å, −0.2; parallel, 0; all at 3.05 Å, all at 4.70 Å, none at 5.02 Å and none at 7.53 Å, +2.5. With the full k-points, and relaxed only where that promised a gain, this state lies 0.9 meV per Ni below parallel spins. Relaxing this order promised next to no gain, so its structure is the one to which the parallel start relaxed. The list leaves out further states, from +1.3 up.", "Band gap (PBE+D3): 1.36 eV, direct. That is in the zone of the magnetic cell, which is twice as large as the crystal's primitive cell and folds its bands."], "on_the_method": {"caveats": ["D3's coefficients change steeply with this crystal's size, which may have given it a false cell, energy, modulus or magnetic order."]}}, "run_times": {"this_calculation": ["The learned potential PET-OMat, first guess at the structure, which DFT may not use (36 atoms): 10 s on 4 vCPUs (AMD EPYC).", "PBE+D3 single point, 10 runs (36 atoms): from 17 s (18 k-points, light settings) to 41 s (18 k-points, spin-polarised, light settings) on 4 vCPUs (AMD EPYC), summing to 4.7 min.", "PBE+D3 single point, 10 runs (spin-polarised): from 24 s (72 atoms, 8 k-points, light settings) to 97 s (36 atoms, 96 k-points) on 16 vCPUs (Intel Xeon), summing to 7.0 min.", "PBE+D3 relaxation (36 atoms, 24 k-points, spin-polarised, 7 steps): 40 s on 16 vCPUs (Intel Xeon).", "PBE+D3 single point with band energies, 3 runs (72 atoms, 48 k-points, spin-polarised): from 47 s (bands at 8 k-points) to 2.7 min (bands at 40 k-points) on 16 vCPUs (Intel Xeon), summing to 4.4 min.", "s-dftd3, D3 dispersion energies at several volumes (36 atoms): 2 s on 4 vCPUs (AMD EPYC).", "Together these used 3.5 vCPU-hours."]}}